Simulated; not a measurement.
{"formula": "NiPt5Al2", "space_group": "Pbam", "property": "Bader charges", "method": {"name": "r²SCAN, with Bader's analysis of the density", "program": "our DFT code", "known_error": "In our tests on over 100 crystals, our DFT code's and VASP's mean charges of an element differed by 0.01 e in the median, and by about 0.3 e at most, in perchlorates, where our DFT code's match a calculation with all the electrons."}, "notes": ["A Bader charge is not an oxidation state: in a salt it's usually smaller, and in an alloy it also counts how the atoms share the space.", "Our own script averages the atoms' charges, and gives any maximum of the density on a bond between two like atoms of a non-metal or metalloid to those atoms.", "Electrons between the atoms, as in an electride, count as an atom's unless the density has a maximum there.", "The values leave out spin–orbit coupling.", "The remaining notes are on the crystal's structure and ground state.", "r²SCAN can give a metal moments that are too large, or that the real one lacks, and can choose the wrong order."], "values": {"mean_charges_e": {"Ni": 0.3, "Pt": -0.93, "Al": 2.17}, "mean_basin_volumes_Å3": {"Ni": 10.4, "Pt": 18.6, "Al": 5.0}}, "structure": {"cell": {"a": 5.412, "b": 10.781, "c": 3.888}, "sites": [["Ni", "2a", 0, 0, 0], ["Pt", "2c", 0, 0.5, 0], ["Pt", "4g", 0.0405, 0.2399, 0], ["Pt", "4h", 0.2254, 0.8848, 0.5], ["Al", "4h", 0.2269, 0.6275, 0.5]], "relaxed_in": "r²SCAN", "starting_structure": "a calculated one from the Alexandria database"}, "ground_state": {"method": "r²SCAN", "program": "our DFT code", "energy_above_hull_meV_per_atom": 9, "magnetic_order": "ferromagnetic"}, "run_times": {"this_property": ["Our DFT code, r²SCAN single point with Bader charges (16 atoms, 440 k-points, spin-polarised): 74 s on 16 vCPUs (AMD EPYC)."]}}